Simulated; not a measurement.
{"formula": "Ba2In2O5", "space_group": "I-42m", "property": "spin–orbit splittings at the band edges", "method": {"name": "r²SCAN with spin–orbit coupling", "program": "dft", "known_error": "In our tests on 11 semiconductors with no atom heavier than tellurium, r²SCAN's split-off energies were typically 5% under the measured ones (in Carrier and Wei, arXiv:cond-mat/0403409), while its gaps are usually too narrow, and its spin splittings have had only one test against measurement (Sakano et al., arXiv:1205.3005)."}, "notes": ["The bands, and so the gap, were made self-consistent with spin–orbit coupling, with no atom moved.", "Coordinates of k are in the reciprocal axes of the conventional cell.", "The remaining notes are on the crystal's structure and ground state.", "The gap of an oxide of Zn, Cd, In or tetravalent Sn in r²SCAN is often half the real one."], "caution": "The crystal's structure or ground state is in some doubt; see the notes after the results.", "structure": {"cell": {"a": 5.813, "c": 9.261}, "sites": [["Ba", "4c", 0, 0.5, 0], ["In", "4e", 0, 0, 0.2228], ["O", "2a", 0, 0, 0], ["O", "8i", 0.2252, 0.2252, 0.3172]], "relaxed_in": "r²SCAN", "starting_structure": "a calculated one from the Alexandria database"}, "values": {"r²SCAN_gap_without_the_coupling_eV": 2.03, "r²SCAN_gap_with_the_coupling_eV": 2.03, "valence_top_at": "near k = (0.03, 0, 1)", "conduction_bottom_at": "Γ", "valence_spin_splitting_meV": 7, "valence_spin_splitting_coefficient_α_eV_Å": 0.1, "conduction_spin_splitting_meV": 0, "conduction_spin_splitting_coefficient_α_eV_Å": "under 0.05"}, "measured": ["Measured on Ba2In2O5 (Ima2): optical gap 2.94 eV (at an unstated temperature, by diffuse reflectance spectroscopy, on a polycrystal)."], "ground_state": {"method": "r²SCAN", "program": "dft", "energy_above_hull_meV_per_atom": 71, "magnetic_order": "none"}, "notes_on_the_results": {"notes": ["Without the coupling, neither edge is a threefold level that lies clear of the other bands, so no split-off energy is given.", "Spins at the valence edge: the band's two branches lie 6.8 meV apart. The edge lies 0.036 Å⁻¹ from the zone-boundary point k = (0, 0, 1), where time reversal makes them meet, and under 1 meV higher than the band there. Near that point they part by 2αk, with a linear coefficient α of 0.10 eV Å across [0 0 1] and next to nothing along it. The spins turn the opposite way to k as k goes round the point, in Dresselhaus's pattern. Their component along any one axis makes up at most 50% of their squared length, with each direction of k weighted by its splitting squared. Rashba's pattern makes up 0% of the spins' squared length, with the same weights.", "Spins at the conduction edge: the band's two branches lie within 1 meV of each other. Near Γ they have no splitting that is linear in k, or one with a coefficient under 0.05 eV Å. The fit gives about 0.011, which is too small to be resolved here.", "The remaining notes are on the crystal's structure and ground state.", "Another structure of this formula, one from the Materials Project in space group Ima2, lies 70 meV per atom below the crystal."]}, "run_times": {"this_property": ["r²SCAN+SOC single point with band energies (9 atoms, 75 k-points, with a search for the band edges over many further k-points): 21 s on 16 vCPUs (AMD EPYC)."]}}